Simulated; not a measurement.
{"formula": "GdMg", "space_group": "P4/mmm", "property": "orbital make-up of the electronic states", "method": {"name": "r²SCAN, with Löwdin's projections of the states", "program": "our DFT code", "known_error": "In our tests on 61 crystals, our DFT code and VASP agreed within 0.05 eV on a centre and 1 point on a share nine times in ten, but another choice of orbitals often changes a share by 10 to 60% of itself, and typically moves a centre by 0.1 eV, or by 0.3 for an early metal's d and 0.7 for a metal's p."}, "notes": ["Our DFT code projects the states on free atoms' orbitals, made orthogonal by Löwdin's method, and our own script averages over energy, so counts and shares are approximate.", "A shell's centre is the mean energy of the middle 80% of its filled states, over all its element's atoms, and its marks are the means around their 10% and 90% points. Its count includes its share of the bonds, so a formally empty shell has one too.", "r²SCAN puts Gd's filled 4f states about 3 eV too high, and its empty ones too low.", "Energies are from the Fermi level, and states are counted down to −12 eV, or −17 for Gd 5d. A shell may have gaps between its marks, so its centre is a mean and needn't be a level. Weight in a distant band can pull a mark far out, and the centre too.", "Densities of states are of both spins, and are converged to about 5%, except beside narrow peaks and in dips. Those at the Fermi level are averaged over about 0.1 eV, so beside a steep edge they take in its tail.", "The rest of the states lies in shells that aren't named, such as most elements' outer s, or in no orbital, as between the atoms. Most metals' empty p shells aren't projected on, so their neighbours' counts and shares take in part of that weight.", "The d shell of Gd is wide enough to take in part of the neighbours' states, so its weight in the filled states and at the Fermi level can be too high.", "These states are calculated without spin–orbit coupling, which would split Gd 4f.", "The remaining notes are on the crystal's structure and ground state.", "r²SCAN can choose the wrong magnetic order in a metal."], "caution": "The crystal's structure or ground state is in some doubt; see the notes after the results.", "values": {"filled_shells": {"Gd 5d": {"electrons_per_atom": 2.6, "centre_eV": -1.16, "lower_mark_eV": -2.8, "upper_mark_eV": -0.2}, "Gd 4f": {"electrons_per_atom": 7.0, "centre_eV": -5.65, "lower_mark_eV": -5.7, "upper_mark_eV": -5.6}}, "states_at_the_fermi_level_per_eV_per_atom": 0.72, "mean_states_per_eV_per_atom_in_ranges_from_the_fermi_level": {"−1.5 to 0 eV": 0.84, "−0.3 to 0 eV": 1.05, "0 to 0.3 eV": 0.75, "0 to 1.5 eV": 1.13}, "shares_at_the_fermi_level_percent": {"Gd 5d": 79, "Gd 4f": 1, "the rest": 20}, "states_at_the_fermi_level_per_eV_per_atom_of_its_element": {"Gd 5d": 1.13, "Gd 4f": 0.021}}, "structure": {"cell": {"a": 3.95, "c": 3.622}, "sites": [["Gd", "1a", 0, 0, 0], ["Mg", "1d", 0.5, 0.5, 0.5]], "relaxed_in": "r²SCAN", "starting_structure": "a measured one from the Crystallography Open Database"}, "ground_state": {"method": "r²SCAN", "program": "our DFT code", "energy_above_hull_meV_per_atom": 0, "magnetic_order": "antiferromagnetic"}, "notes_on_the_results": {"notes": ["Within 1.5 eV of the Fermi level the density of states, per eV and atom and averaged over about 0.1 eV, is highest (10.60) at the upper end of that range. Within 1.5 eV of the Fermi level it is lowest (0.50) at +0.70 eV.", "The remaining notes are on the crystal's structure and ground state.", "The crystal's relaxation began in space group Pm-3m with 2 atoms in the primitive cell, and didn't keep that symmetry.", "Learned potentials relaxed some other structures of this formula and put them higher, and DFT didn't calculate them, so one may still be lower.", "Against the structure on which the magnetic orders were first compared, the lowest one's relaxation strains the crystal by up to 5.7%."]}, "run_times": {"this_property": ["Our DFT code, r²SCAN single point with density of states (4 atoms, 490 k-points, 2,592-point k-mesh for the density of states, spin-polarised): 22 s on 16 vCPUs (AMD EPYC)."]}}